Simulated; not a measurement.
{"formula": "BaCaAgF7", "space_group": "P2_1/c", "property": "effective masses", "method": {"name": "r²SCAN without spin–orbit coupling or phonons, as the bare bands' conductivity masses, averaged over each edge's carriers at 300 K", "program": "The DFT code and BoltzTraP2 26.3.1"}, "notes": ["A carrier's mass is the harmonic mean over directions.", "The distance to the next band is the least at one k-point, among the states within 0.1 eV of the edge.", "The moments are held in their order, which a real crystal may have lost at 300 K. Another order, even of nearly the same energy, can halve or double a heavy mass.", "Values are capped at 50 mₑ. A heavier mass is only rough, and the interpolation's noise can make it far too light.", "Coordinates of k are in the reciprocal axes of the conventional cell.", "The remaining notes are on the crystal's structure and ground state.", "r²SCAN can choose the wrong magnetic order, or give one to a crystal that really has none."], "caution": "Some of these results are doubtful; see the notes after them.", "values": {"electron_mass_mₑ": 33, "electron_masses_by_direction_mₑ": {"normal to the bc plane": 12, "along c": "over 50", "along b": "over 50"}, "electron_density_of_states_mass_mₑ": 15, "effective_density_of_conduction_states_at_300_K_per_cm3": 1.5e+21, "conduction_bottom_at": "zone-boundary point k = (0.5, 0.5, 0)", "distance_to_the_next_conduction_band_of_its_spin_eV": 0.0, "hole_mass_mₑ": "over 50", "hole_masses_by_direction_mₑ": {"at 16° from [101]": "over 50", "at 12° from [10−1]": "over 50", "along b": "over 50"}, "hole_density_of_states_mass_mₑ": 27, "effective_density_of_valence_states_at_300_K_per_cm3": 3.5e+21, "valence_top_at": "zone-boundary point k = (0.5, 0, 0)", "distance_to_the_next_valence_band_of_its_spin_eV": 0.0}, "structure": {"cell": {"a": 5.693, "b": 10.957, "c": 9.591, "beta": 91.37}, "sites": [["Ag", "4e", 0.1944, 0.1558, 0.2957], ["Ba", "4e", 0.2743, 0.6525, 0.5224], ["Ca", "4e", 0.2943, 0.072, 0.6409], ["F", "4e", 0.0017, 0.1941, 0.7239], ["F", "4e", 0.0835, 0.0536, 0.1269], ["F", "4e", 0.1113, 0.6088, 0.1021], ["F", "4e", 0.2844, 0.2387, 0.4829], ["F", "4e", 0.3442, 0.4925, 0.8994], ["F", "4e", 0.4125, 0.0169, 0.8519], ["F", "4e", 0.4958, 0.2455, 0.2245]], "relaxed_in": "r²SCAN", "starting_structure": "a calculated one from the Materials Project"}, "ground_state": {"method": "r²SCAN", "program": "dft", "energy_above_hull_meV_per_atom": 48, "magnetic_order": "antiferromagnetic"}, "notes_on_the_results": {"notes": ["The conduction band comes within 0.02 eV of its bottom at the zone-boundary point k = (0.5, 0, 0) too.", "Electrons, whose edge lies at the zone-boundary point k = (0.5, 0.5, 0): 12.4 mₑ normal to the bc plane, 100 along c and 1100 along b, with a harmonic mean of 32.8. Their band comes within 0.02 eV of that edge at the zone-boundary point k = (0.5, 0, 0), where the gap counts as direct. Their density-of-states mass, with all bands and valleys, is 15.0 mₑ. At the edge's own wavevector, the next band of its spin lies 0.04 eV higher. Among the states within 0.1 eV of the edge, that vertical distance falls to zero.", "Holes, whose edge lies at the zone-boundary point k = (0.5, 0, 0): 69 mₑ at 16° from [101], 300 at 12° from [10−1] and 1200 along b, with a harmonic mean of 160. Their density-of-states mass, with all bands and valleys, is 26.8 mₑ. At the edge's own wavevector, the next band of its spin lies 0.01 eV lower. Among the states within 0.1 eV of the edge, that vertical distance falls to zero.", "The gap of these bands, 1.25 eV, is well under HSE06's, 2.79, so their edges may be other states than the real ones, or have other shapes.", "The interpolation failed our checks on a uniform k-mesh of 108 points, so these masses are from one of 240, with any finer points near the band edges.", "The remaining notes are on the crystal's structure and ground state.", "The crystal's relaxation moved far from the starting structure.", "Without a U, the gap in r²SCAN of a compound with moments on an open d shell can be several times too narrow."], "on_the_method": {"known_error": "We have no test on magnets or on bands as narrow as its electrons' and holes', whose masses depend strongly on the functional, and whose real carriers often hop as small polarons."}}, "run_times": {"this_property": ["r²SCAN single point with band energies, 14 runs (40 atoms, 72 k-points, spin-polarised): from 75 s (bands at 1 k-point) to 5.5 min (bands at 160 k-points) on 16 vCPUs (AMD EPYC), summing to 49 min.", "BoltzTraP2, band interpolation and Boltzmann transport, 2 runs (40 atoms, 16 bands): 4 s (38 irreducible k-points) and 5 s (104 irreducible k-points) on 4 vCPUs (AMD EPYC).", "Together these used 13 vCPU-hours."]}}